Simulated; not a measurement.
{"formula": "Cu3Ga2(SeO3)6", "space_group": "P2_1/c", "property": "Bader charges", "method": {"name": "r²SCAN+U (U = 3 eV on Cu), with Bader's analysis of the density", "program": "our DFT code", "known_error": "In our tests on over 100 crystals, our DFT code's and VASP's mean charges of an element differed by 0.01 e in the median, and by about 0.3 e at most, in perchlorates, where our DFT code's match a calculation with all the electrons."}, "notes": ["Sites are numbered by element in the order of the structure's list, and are given only where an element's atoms differ by 0.05 e or more.", "A Bader charge is not an oxidation state: in a salt it's usually smaller, and in an alloy it also counts how the atoms share the space.", "Our own script averages the atoms' charges, and gives any maximum of the density on a bond between two like atoms of a non-metal or metalloid to those atoms.", "The remaining notes are on the crystal's structure and ground state.", "In our tests on ten oxides and oxychlorides of divalent Cu, the gap in r²SCAN with a U missed measured ones by 0.4 eV on average, and was from 1.0 too narrow to 0.4 too wide.", "r²SCAN+U can choose the wrong magnetic order, or give one to a crystal that really has none."], "values": {"mean_charges_e": {"Cu": 1.28, "Ga": 2.06, "Se": 2.11, "O": -1.14}, "charges_of_unlike_sites_e": {"O1": -1.11, "O2": -1.09, "O3": -1.13, "O4": -1.14, "O5": -1.16, "O6": -1.16, "O7": -1.17, "O8": -1.16, "O9": -1.18}, "mean_basin_volumes_Å3": {"Cu": 10.4, "Ga": 7.1, "Se": 14.8, "O": 13.7}}, "structure": {"cell": {"a": 12.291, "b": 8.199, "c": 7.608, "beta": 95.92}, "sites": [["Cu", "2a", 0, 0, 0], ["Cu", "4e", 0.1207, 0.1212, 0.3711], ["Ga", "4e", 0.3259, 0.5064, 0.1345], ["Se", "4e", 0.1065, 0.6871, 0.1862], ["Se", "4e", 0.286, 0.0972, 0.0513], ["Se", "4e", 0.456, 0.6979, 0.862], ["O", "4e", -0.0001, 0.7338, 0.5411], ["O", "4e", 0.0176, 0.5345, 0.2425], ["O", "4e", 0.1772, 0.0332, 0.1519], ["O", "4e", 0.1774, 0.5934, 0.0353], ["O", "4e", 0.2467, 0.0179, 0.8487], ["O", "4e", 0.2505, 0.1983, 0.5125], ["O", "4e", 0.3672, 0.7329, 0.1915], ["O", "4e", 0.3868, 0.5262, 0.9117], ["O", "4e", 0.4469, 0.1103, 0.7561]], "relaxed_in": "r²SCAN+U (U = 3 eV on Cu)", "starting_structure": "a measured one from the Crystallography Open Database"}, "ground_state": {"method": "r²SCAN+U", "program": "our DFT code", "energy_above_hull_meV_per_atom": 0, "magnetic_order": "antiferromagnetic"}, "run_times": {"this_property": ["Our DFT code, r²SCAN+U single point with Bader charges (58 atoms, 60 k-points, spin-polarised): 7.2 min on 16 vCPUs (AMD EPYC)."]}}